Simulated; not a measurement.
{"formula": "Sr2Pd4GeP3", "space_group": "P-4m2", "property": "Bader charges", "method": {"name": "r²SCAN, with Bader's analysis of the density", "program": "our DFT code", "known_error": "In our tests on over 100 crystals, our DFT code's and VASP's mean charges of an element differed by 0.01 e in the median, and by about 0.3 e at most, in perchlorates, where our DFT code's match a calculation with all the electrons."}, "notes": ["Sites are numbered by element in the order of the structure's list, and are given only where an element's atoms differ by 0.05 e or more.", "A Bader charge is not an oxidation state: in a salt it's usually smaller, and in an alloy it also counts how the atoms share the space.", "Our own script averages the atoms' charges, and gives any maximum of the density on a bond between two like atoms of a non-metal or metalloid to those atoms.", "Electrons between the atoms, as in an electride, count as an atom's unless the density has a maximum there."], "structure": {"cell": {"a": 4.296, "c": 9.999}, "sites": [["Sr", "2g", 0, 0.5, 0.2484], ["Pd", "1a", 0, 0, 0], ["Pd", "1b", 0.5, 0.5, 0], ["Pd", "2g", 0, 0.5, 0.6293], ["Ge", "1c", 0.5, 0.5, 0.5], ["P", "1d", 0, 0, 0.5], ["P", "2g", 0, 0.5, 0.8718]], "relaxed_in": "r²SCAN", "starting_structure": "a calculated one from the Alexandria database"}, "values": {"mean_charges_e": {"Sr": 1.41, "Pd": -0.36, "Ge": 0.16, "P": -0.51}, "charges_of_unlike_sites_e": {"Pd1": -0.21, "Pd2": -0.22, "Pd3": -0.51, "P1": -0.48, "P2": -0.53}, "mean_basin_volumes_Å3": {"Sr": 17.3, "Pd": 18.9, "Ge": 17.2, "P": 19.0}}, "ground_state": {"method": "r²SCAN", "program": "our DFT code", "energy_above_hull_meV_per_atom": 74, "magnetic_order": "none"}, "run_times": {"this_property": ["Our DFT code, r²SCAN single point with Bader charges (10 atoms, 486 k-points): 40 s on 4 vCPUs (AMD EPYC)."]}}